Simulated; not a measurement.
{"formula": "TlSr2Cu2AmO7", "space_group": "Pmm2", "property": "orbital make-up of the electronic states", "method": {"name": "r²SCAN+U (U = 3 eV on Cu), with Löwdin's projections of the states", "program": "our DFT code", "known_error": "In our tests on eleven compounds of Cr to Ni, VASP's U, which acts on other orbitals than our DFT code's, gave the d states 1 to 9 points more of the valence edge, in one made the lowest empty state another band's, and moved the d states' centre up by up to 0.4 eV and the anion's p down by up to 0.6 in the five where those were compared, while another choice of orbitals often changes a share by 10 to 60% of itself."}, "notes": ["Our DFT code projects the states on free atoms' orbitals, made orthogonal by Löwdin's method, and our own script averages over energy, so counts and shares are approximate.", "A shell's centre is the mean energy of the middle 80% of its filled states, over all its element's atoms, and its marks are the means around their 10% and 90% points. Its count includes its share of the bonds, so a formally empty shell has one too.", "What a shell has below the lowest energy that is counted, as in the 2s bands of N, O and F, is left out, so its count can be short.", "Energies are from the valence-band top, and states are counted down to −12 eV, or −17 for Tl 6s. A shell may have gaps between its marks, so its centre is a mean and needn't be a level. Weight in a distant band can pull a mark far out, and the centre too.", "The U lowers the filled states of the shell that it acts on and raises the empty ones, so these figures depend on its size.", "In reality the 5f states of Am are much changed by spin–orbit coupling and by correlation, which are left out, so their figures are only a rough guide.", "The shares of the highest filled and the lowest empty state are means over any states that are degenerate with them. Those within 0.3 eV can differ, since a flatter band nearby can outweigh that state.", "The rest of the states lies in shells that aren't named, such as most elements' outer s, or in no orbital, as between the atoms. Most metals' empty p shells aren't projected on, so their neighbours' counts and shares take in part of that weight.", "The empty d shell of Sr is projected on for the shares, and not for the counts.", "The d shells of Sr and Am are wide enough to take in part of the neighbours' states, so their weight in the filled states can be too high.", "These states are calculated without spin–orbit coupling, which would split Tl 6p.", "The remaining notes are on the crystal's structure and ground state.", "Nearly all the compounds of Am from which the hull is built are copies of like elements' compounds, so a missing competing phase is likelier than usual.", "A partly filled 5f shell has several states in r²SCAN, and a calculation can end in one that is up to 0.1 eV per atom above the lowest, with another gap and another ranking of the magnetic orders. In our tests against measurement, r²SCAN bound trivalent americium too weakly, by about 0.8 eV for each Am atom, and tetravalent by 0.4. So it can make americium divalent where it really isn't.", "The ground state's moments on americium are the spins alone, without the orbital moments that spin–orbit coupling brings. In trivalent americium, the usual kind, the orbital moment cancels the spin, so americium may really have no moment.", "r²SCAN puts the filled 5f levels of americium too high and the empty ones too low, so the real gap may be much wider than r²SCAN's, as it was by 1.5 to 2 eV in our tests of three dioxides.", "With spin–orbit coupling a gap in r²SCAN+U is usually too narrow, so it needn't be nearer the real one than the gap without.", "r²SCAN+U can choose the wrong magnetic order, or give one to a crystal that really has none.", "Where Cu is beyond divalent, the gap and the moments can be false: r²SCAN with a U gave both to LaCuO₃, whose films are paramagnetic metals (Wang et al., arXiv:2504.07369, 2025)."], "caution": "The crystal's structure or ground state is in some doubt; see the notes after the results.", "values": {"filled_shells": {"Tl 6s": {"electrons_per_atom": 0.9, "centre_eV": -6.51, "lower_mark_eV": -7.1, "upper_mark_eV": -4.3}, "Tl 6p": {"electrons_per_atom": 0.8, "centre_eV": -3.73, "lower_mark_eV": -5.6, "upper_mark_eV": -2.4}, "Cu 3d": {"electrons_per_atom": 9.2, "centre_eV": -4.73, "lower_mark_eV": -6.7, "upper_mark_eV": -2.5}, "Am 6d": {"electrons_per_atom": 1.2, "centre_eV": -4.71, "lower_mark_eV": -6.9, "upper_mark_eV": -2.7}, "Am 5f": {"electrons_per_atom": 6.2, "centre_eV": -0.75, "lower_mark_eV": -2.6, "upper_mark_eV": -0.1}, "O 2p": {"electrons_per_atom": 5.1, "centre_eV": -3.59, "lower_mark_eV": -6.5, "upper_mark_eV": -2.0}}, "shares_within_0.3_eV_of_the_valence_band_top_percent": {"Am 5f": 85, "O 2p": 11, "Cu 3d": 2, "the rest": 2}, "shares_within_0.3_eV_of_the_conduction_band_bottom_percent": {"Cu 3d": 52, "O 2p": 20, "Am 5f": 15, "Tl 6s": 1, "Am 6d": 1, "the rest": 12}, "shares_of_the_highest_filled_state_percent": {"Am 5f": 76, "O 2p": 20, "Cu 3d": 2, "the rest": 2}, "shares_of_the_lowest_empty_state_percent": {"Cu 3d": 68, "O 2p": 18, "Am 6d": 1, "the rest": 13}}, "structure": {"cell": {"a": 3.834, "b": 12.053, "c": 3.85}, "sites": [["Tl", "1a", 0, 0, 0], ["Sr", "2h", 0.5, 0.2066, 0.4436], ["Cu", "2g", 0, 0.359, 0.941], ["Am", "1d", 0.5, 0.5, 0.4412], ["O", "1c", 0.5, 0, 0.3609], ["O", "2g", 0, 0.1715, 0.9213], ["O", "2g", 0, 0.3745, 0.4408], ["O", "2h", 0.5, 0.3751, 0.9418]], "relaxed_in": "r²SCAN+U (U = 3 eV on Cu)", "starting_structure": "a guess, made by putting other elements into another crystal's structure, with its cell estimated from like compounds, by learned potentials and a fit to DFT's volumes"}, "ground_state": {"method": "r²SCAN+U", "program": "our DFT code", "energy_above_hull_meV_per_atom": 34, "magnetic_order": "antiferromagnetic"}, "notes_on_the_results": {"notes": ["The remaining notes are on the crystal's structure and ground state.", "The electrons with a U may settle in several states, and this is the lowest that a search found in this cell."]}, "run_times": {"this_property": ["Our DFT code, r²SCAN+U single point with density of states, 2 runs (26 atoms, 6×6×6 k-mesh, 11×11×11 k-mesh for the density of states, spin-polarised): 6.9 to 11 min each on 16 vCPUs (Intel Xeon).", "Of these, the runs added for the analysis of the shells (methods run: r²SCAN+U) used 2.9 vCPU-hours.", "Of these, the runs added for the analysis of the band edges (methods run: r²SCAN+U) used 1.8 vCPU-hours.", "A calculation may also rest on runs that weren't added for it."]}}